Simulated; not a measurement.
{"formula": "Ti2SnS4", "space_group": "C2/m", "property": "electric field gradients and quadrupole couplings", "method": {"name": "r²SCAN", "program": "dft", "known_error": "In our tests on 74 crystals, 83 quadrupole couplings of various elements lay typically 10% from the measured ones, and within 25% four times in five, though small ones can be far off."}, "notes": ["The gradients are for atoms at rest. Vzz is the tensor's principal value of largest size. A coupling is the size of eQVzz/h, for the isotope's tabulated quadrupole moment Q (Stone, IAEA, INDC(NDS)-0833, 2021). A site's number counts its element's sites in the structure's order.", "Spin–orbit coupling is left out, which can move the gradients at and beside Sn. In our tests it moved some heavy elements' by next to nothing, and Bi's in Bi₂Se₃ by over half."], "caution": "Some of these results are doubtful; see the notes after them.", "values": {"sites": {"Ti": {"Vzz_1e21_V_per_m2": -1.67, "asymmetry": 0.22, "Vzz_axis": "at 53° to its shortest bond (to S)", "isotope": "49Ti", "quadrupole_coupling_size_MHz": 9.96, "highest_NQR_line_MHz": 2.12}, "Sn": {"Vzz_1e21_V_per_m2": -13.1, "asymmetry": 0.84}, "S1": {"Vzz_1e21_V_per_m2": 2.92, "asymmetry": 0.24, "isotope": "33S", "quadrupole_coupling_size_MHz": 4.9, "highest_NQR_line_MHz": 2.47}, "S2": {"Vzz_1e21_V_per_m2": 2.92, "asymmetry": 0.88, "isotope": "33S", "quadrupole_coupling_size_MHz": 4.91, "highest_NQR_line_MHz": 2.75}}}, "structure": {"cell": {"a": 15.456, "b": 3.415, "c": 5.973, "beta": 110.14}, "sites": [["Ti", "4i", 0.2531, 0, 0.2499], ["Sn", "2a", 0, 0, 0], ["S", "4i", 0.1497, 0, 0.8298], ["S", "4i", 0.3478, 0, 0.6716]], "relaxed_in": "r²SCAN", "starting_structure": "a calculated one from the Open Quantum Materials Database"}, "ground_state": {"method": "r²SCAN", "program": "dft", "energy_above_hull_meV_per_atom": 64, "magnetic_order": "none"}, "notes_on_the_results": {"notes": ["At Sn, S1 and S2, a coarser mesh of k-points may change the gradient by up to a quarter, or by 0.04 × 10²¹ V/m² where it is small.", "Where the asymmetry is near 1, Vzz's sign and axis say little."]}, "run_times": {"this_property": ["r²SCAN single point with electric field gradients, 2 runs (7 atoms): 13 s (1,440 k-points) and 22 s (3,072 k-points) on 16 vCPUs (AMD EPYC)."]}}